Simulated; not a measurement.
{"formula": "SrTiF5", "space_group": "P2_1/c", "property": "relaxed structure and formation energy", "method": {"name": "r²SCAN+U (U = 1.4 eV on Ti)", "program": "dft", "known_error": "On oxides and halides with a U in our tests, it missed measured formation enthalpies by 0.03 eV per atom and volumes by 1% on average. Its competing phases and elements may have used any of our builds. Put on one zero, their energies agreed within 0.13 meV per atom in nine of ten, but about one magnetic run in fifty ended in another state."}, "notes": ["The hull is built from a list of measured and predicted phases of these elements, in the same method. Most of those were relaxed by a learned potential and then loosely by DFT, which in a few left the potential's cell as it was.", "The energies of the metals with a U, and of O₂, F₂ and Cl₂, each have a shift that is fitted to measured formation enthalpies.", "In our tests on fluorides of Cr and Co, the method favoured the metal's higher valence by about 0.2 eV per metal atom, which bears on the energy above the hull.", "A label such as Sr1 counts that element's sites, in the structure's order.", "The formation energy is relative to fcc Sr (ferromagnetic in r²SCAN, unlike the real metal; the moments lower that metal by about 8 meV per Sr atom), Ti's fitted energy and F₂'s fitted energy.", "The relaxed crystal is itself among the listed phases, one from the Materials Project.", "In our tests on five chlorides and bromides, the gap in r²SCAN with a U was up to 1.5 eV too narrow. We have tested no fluoride, whose gap may be several eV too narrow.", "r²SCAN+U can choose the wrong magnetic order, or give one to a crystal that really has none.", "A U can give moments to a compound with one d electron that really has none, as it does the metal SrVO₃, and VO₂, whose ions really pair."], "caution": "Some of these results are doubtful; see the notes after them.", "structure": {"cell": {"a": 7.174, "b": 7.25, "c": 14.806, "beta": 94.35}, "sites": [["Sr", "4e", 0, 0.1502, 0.1325], ["Sr", "4e", 0.3049, 0.1588, 0.4139], ["Ti", "4e", 0.193, 0.6774, 0.1262], ["Ti", "4e", 0.4951, 0.6212, 0.3365], ["F", "4e", 0.0028, 0.5145, 0.8955], ["F", "4e", 0.0376, 0.7011, 0.7102], ["F", "4e", 0.0353, 0.6727, 0.5371], ["F", "4e", 0.3003, -0.0004, 0.9054], ["F", "4e", 0.3018, 0.146, 0.2417], ["F", "4e", 0.3113, 0.1994, 0.0684], ["F", "4e", 0.317, 0.537, 0.2299], ["F", "4e", 0.3415, 0.6683, 0.8523], ["F", "4e", 0.3517, 0.5813, 0.0392], ["F", "4e", 0.4077, 0.6449, 0.6505]], "relaxed_in": "r²SCAN+U (U = 1.4 eV on Ti)", "before_relaxation": {"source": "a calculated one from the Materials Project", "space_group": "P2_1/c", "cell": {"a": 7.251, "b": 7.406, "c": 15.015, "beta": 94.78}, "sites": [["Sr", "4e", 0.0028, 0.1523, 0.1347], ["Sr", "4e", 0.3093, 0.1525, 0.4145], ["Ti", "4e", 0.1892, 0.6809, 0.1252], ["Ti", "4e", 0.4932, 0.6176, 0.3378], ["F", "4e", 0.0001, 0.5116, 0.8922], ["F", "4e", 0.031, 0.692, 0.7072], ["F", "4e", 0.0385, 0.6777, 0.5323], ["F", "4e", 0.2997, 0.0083, 0.9011], ["F", "4e", 0.3096, 0.1633, 0.2425], ["F", "4e", 0.3166, 0.2012, 0.0678], ["F", "4e", 0.3242, 0.5607, 0.229], ["F", "4e", 0.3456, 0.6678, 0.8518], ["F", "4e", 0.3523, 0.5784, 0.0402], ["F", "4e", 0.3873, 0.6308, 0.6442]]}}, "values": {"formation_energy_eV_per_atom": -3.938, "energy_above_hull_meV_per_atom": 6, "band_gap_eV": 2.01, "gap_is_direct": true, "least_direct_gap_eV": 2.01, "density_g_per_cm3": 3.99, "volume_Å3_per_atom": 13.71, "magnetic_order": "antiferromagnetic", "kind_of_order_is_decided_in_this_method": false, "net_moment_μB_per_formula_unit": 0.0, "dimensions_of_bonding": 3, "is_polar": false, "nearest_neighbours_Å": {"Ti–F": 1.91, "Sr–F": 2.44}, "neighbours": {"Sr1": "9 F at 2.44 to 2.81 Å [1 more F at 3.27 Å]", "Sr2": "10 F at 2.48 to 3.12 Å [1 more F at 3.68 Å]", "Ti1 and Ti2": "6 F at 1.91 to 2.06 Å [TiF₆ octahedron, angles 78 to 118°]", "F1, F4, F5, F6 and F9": "1 Ti at 1.91 to 1.99 Å and 2 Sr at 2.44 to 2.60 Å", "F2 and F3": "1 Ti at 1.94 to 1.99 Å and 3 Sr at 2.51 to 3.12 Å", "F7": "2 Ti at 1.99 and 2.05 Å (131° apart)", "F8": "1 Ti at 1.91 Å and 2 Sr at 2.56 and 2.81 Å", "F10": "2 Ti at 2.02 and 2.06 Å (150° apart) and 1 Sr at 2.74 Å"}, "shortest_distances_of_other_pairs_Å": {"Sr–Ti": 3.58, "Ti–Ti": 3.68}, "lowest_mixture_of_other_formulas": [{"formula": "Sr2TiF7", "space_group": "P2_1/c", "share_of_atoms": 0.714, "formation_energy_eV_per_atom": -4.049, "structure_is_by_analogy": true}, {"formula": "TiF3", "space_group": "C2/c", "share_of_atoms": 0.286, "formation_energy_eV_per_atom": -3.682, "structure_is_from": "the Materials Project"}], "energy_above_that_mixture_meV_per_atom": 6}, "notes_on_the_results": {"notes": ["DFT reaches this structure both by itself and after a learned potential has taken the relaxation's first steps. No distortion of lower symmetry was looked for, except any that an order of spins or orbitals brings, so the crystal may be unstable against one.", "The lowest orders that were compared lie within 1 meV per magnetic atom of each other, so in this method the crystal would order only below about 10 K, if at all, unless other pairs of spins couple more strongly.", "Through its 9 F, Sr1 shares a face with 1 Sr, edges with 4 Sr and 3 Ti, and corners with 2 Sr and 3 Ti. Through its 10 F, Sr2 shares faces with 1 Sr and 1 Ti, edges with 4 Sr and 2 Ti, and corners with 4 Ti. Through its 6 F, Ti1 shares a face with 1 Sr, edges with 2 Sr, and corners with 4 Sr and 2 Ti (Ti–F–Ti 131 to 150°). Through its 6 F, Ti2 shares edges with 3 Sr, and corners with 3 Sr and 2 Ti (Ti–F–Ti 131 to 150°).", "Another structure of this formula, one built by analogy in space group C2/c, lies 7 meV per atom above the crystal.", "The magnetic order is undecided, since the lowest states are too close to rank with confidence.", "The gap depends on the order: in r²SCAN+U and on the same k-points, another state, with a net moment of 0.5 μB per formula unit, has a gap that is 0.10 eV narrower.", "Occupations of the d shells' natural orbitals, out of 1 for each spin, with U = 1.4 eV on Ti: Ti1, majority 0.99, 0.20, 0.16, 0.10 × 2 and minority 0.18, 0.16, 0.09 × 2, 0.07; Ti2, majority 0.99, 0.18 × 2, 0.10 × 2 and minority 0.17, 0.16, 0.10, 0.09, 0.06.", "The electrons with a U may settle in several states, and this is the lowest that a search found in this cell.", "The band gap is direct, at the zone-boundary point k = (0.5, 0.5, 0). The valence bands are as high at the zone-boundary point k = (0.5, 0, 0), to within 0.01 eV. The conduction bands are as low at the zone-boundary point k = (0, 0.5, 0), to within 0.01 eV. Here k is in the reciprocal axes of the conventional cell."]}, "run_times": {"relaxation_and_ground_state": ["The learned potential PET-MAD, first guess at the structure, which DFT may not use (56 atoms): 20 s on 4 vCPUs (AMD EPYC).", "r²SCAN+U single point, 8 runs (56 atoms, spin-polarised): from 28 s (8 k-points, light settings) to 8.0 min (18 k-points) on 4 vCPUs, summing to 20 min.", "r²SCAN+U single point, 3 runs (spin-polarised): from 53 s (112 atoms, 9 k-points, light settings) to 2.9 min (56 atoms, 48 k-points) on 16 vCPUs (AMD EPYC), summing to 5.7 min.", "r²SCAN+U search for the lowest filling of the orbitals (56 atoms, 4 k-points, spin-polarised, light settings): 7.0 min on 16 vCPUs (AMD EPYC).", "r²SCAN+U search for the lowest filling of the orbitals (56 atoms, 4 k-points, spin-polarised, light settings): 1.9 min on 4 vCPUs (Intel Xeon 6975P-C).", "r²SCAN+U relaxation, 2 runs (56 atoms, spin-polarised): 56 s (18 k-points, 8 steps) and 57 s (8 k-points, 6 steps) on 16 vCPUs.", "r²SCAN+U search for the lowest filling of the orbitals, with its SCF unconverged (56 atoms, 4 k-points, spin-polarised, light settings): 3.3 min on 4 vCPUs (AMD EPYC 9R45).", "r²SCAN+U single point, 55 runs: from 16 s (56 atoms, 18 k-points, light settings) to 7.2 min (56 atoms, 48 k-points, spin-polarised) on 16 vCPUs, summing to 79 min.", "r²SCAN+U single point with band energies, 2 runs (56 atoms, 48 k-points, spin-polarised): 3.1 min (bands at 60 k-points) and 3.6 min (bands at 58 k-points) on 16 vCPUs (AMD EPYC).", "Together these used 28 vCPU-hours."]}}